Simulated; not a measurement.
{"formula": "MnCoSn4", "space_group": "I422", "property": "altermagnetism and spin splitting", "method": {"name": "r²SCAN", "program": "dft", "known_error": "Its classing of a given order agreed with a second analysis for all 137 antiferromagnets in our tests, so it is as sure as the calculated order and structure."}, "notes": ["The values leave out spin–orbit coupling.", "The remaining notes are on the crystal's structure and ground state.", "r²SCAN puts the magnetic metals Cr, Fe and Co too low in energy beside many of their compounds, so one that has been made can seem unstable, most of all where that element is among its competing phases. r²SCAN puts grey tin, the reference for Sn, about 0.1 eV per atom too far below white tin, the metal (against the real difference in Mehl et al., arXiv:2010.07168). So a metal's formation energy can be about 0.1 eV too high for each Sn atom, as our fit to measured intermetallics also finds, with a wide scatter. That changes its energy above the hull only where elemental Sn is a competing phase.", "r²SCAN can give a metal moments that are too large, or that the real one lacks, and can choose the wrong order."], "values": {"is_altermagnet": false, "largest_spin_moment_within_a_sphere_μB": 3.27}, "structure": {"cell": {"a": 6.593, "c": 5.366}, "sites": [["Mn", "2a", 0, 0, 0], ["Co", "2b", 0, 0, 0.5], ["Sn", "8j", 0.3383, 0.8383, 0.25]], "relaxed_in": "r²SCAN", "starting_structure": "a calculated one from the Materials Project"}, "ground_state": {"method": "r²SCAN", "program": "dft", "energy_above_hull_meV_per_atom": 126, "magnetic_order": "antiferromagnetic"}, "notes_on_the_results": {"notes": ["In the calculated order, spins are parallel out to 2.68 Å, and opposed in all of the Co–Mn pairs at 4.66 Å and in 4/5 of the Co–Co pairs at 5.38 Å. The real crystal's pattern can be another.", "It isn't an altermagnet, since a translation takes one spin's atoms to the other's, which makes the two spins' bands the same at every k-point. None of the orders that were searched is one."]}}